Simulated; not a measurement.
{"formula": "TiSe2", "space_group": "P-3m1", "property": "vacancy", "of": {"defect": "Se vacancy", "charge": 0}, "method": {"name": "r²SCAN+rVV10 supercell, relaxed in a fixed cell", "program": "dft", "known_error": "In 25 pure metals the vacancy's energy was 0.3 eV from the measured one on average and up to 1.1 eV off; no alloy or metallic compound was checked, and of magnetic compounds only two oxides, whose O vacancies were 0.3 and 0.9 eV too high."}, "notes": ["It is in a supercell of 54 atoms that repeats every 10.6 Å.", "In the compound the chemical potential of Se is at most its element's, and wherever it is lower, the vacancy costs less by as much."], "caution": "Some of these results are doubtful; see the notes after them.", "structure": {"cell": {"a": 3.543, "c": 6.083}, "sites": [["Ti", "1a", 0, 0, 0], ["Se", "2d", "1/3", "2/3", 0.2501]], "relaxed_in": "r²SCAN+rVV10", "starting_structure": "a measured one from the Crystallography Open Database"}, "values": {"formation_energy_with_its_atom_put_in_its_element_eV": 2.21, "the_same_with_no_atom_moved_eV": 3.07, "element_as": "trigonal Se (space group P3_121)", "change_of_net_moment_muB": null}, "ground_state": {"method": "r²SCAN+rVV10", "program": "dft", "energy_above_hull_meV_per_atom": 0, "magnetic_order": "none"}, "notes_on_the_results": {"notes": ["Relaxing moves the nearest atoms: 3 Ti by 0.32 Å outwards on average.", "A learned potential (PET-OMat) gave DFT its first guess, and found no other low minimum by pushing the atoms around this vacancy. From the undistorted crystal, DFT reached the same energy.", "It came out with a moment of 1.6 μB, which isn't settled, since r²SCAN gives false moments to some non-magnetic metals.", "The remaining notes are on the crystal's structure and ground state.", "Only estimates put some other structures of this formula higher, so one may still be lower. They rest on stored DFT results in the DFT code's r²SCAN, shifted by a fit to the scale of the DFT code's r²SCAN+rVV10. Only the shift depends on structures that a learned potential relaxed."]}, "run_times": {"this_property": ["The learned potential PET-OMat, relaxations of a supercell with a vacancy (53 atoms, 1 defect position): 32 s on 16 vCPUs (Intel Xeon).", "r²SCAN+rVV10 relaxation in a fixed cell, 5 runs (18 k-points): from 4.8 min (53 atoms, 5 steps) to 19 min (53 atoms, spin-polarised, 5 steps) on 16 vCPUs, summing to 57 min.", "r²SCAN+rVV10 single point, 7 runs: from 12 s (3 atoms, 2,592 k-points) to 17 min (53 atoms, 144 k-points, spin-polarised) on 16 vCPUs, summing to 38 min.", "r²SCAN+rVV10 single point (3 atoms, 324 k-points): 8 s on 4 vCPUs (AMD EPYC).", "Together these used 25 vCPU-hours.", "Its runs, timed or not, include those on the perfect crystal, but not any shared ones behind its element's energy."]}}